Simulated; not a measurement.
{"formula": "ThNi5", "space_group": "P6/mmm", "property": "phonon-limited electrical resistivity", "method": {"name": "An attempt at harmonic phonons and their coupling to the electrons by linear response in r²SCAN, without spin–orbit coupling, and then at the Boltzmann equation, whose result our own script scales to the converged plasma energy", "program": "dft", "known_error": "In our tests it gave 0.35 to 1.6 times the measured resistivities of 37 compounds, and typically 0.85 times."}, "caution": "Some of these results are doubtful; see the notes after them.", "structure": {"cell": {"a": 4.905, "c": 3.951}, "sites": [["Th", "1a", 0, 0, 0], ["Ni", "2c", "1/3", "2/3", 0], ["Ni", "3g", 0.5, 0, 0.5]], "relaxed_in": "r²SCAN", "starting_structure": "a measured one from the Crystallography Open Database"}, "values": {"resistivity_300K_microohm_cm": null}, "ground_state": {"method": "r²SCAN", "program": "dft", "energy_above_hull_meV_per_atom": 0, "magnetic_order": "ferromagnetic"}, "notes_on_the_results": {"notes": ["No value is given. The ground state has moments, which a run in PBEsol didn't keep, and this calculation is of the crystal without them.", "The run's numbers follow all the same. They may be far off.", "The DFT code relaxed the crystal again in r²SCAN, where its volume is 0.3% smaller. Linear response gave its harmonic phonons and their coupling to the electrons, on a mesh that stands for a supercell 12 Å wide. The electrons' smearing of 0.4 eV, with which the phonons were calculated, can hide a weak charge-density wave. For the sums over the Fermi surface, the phonons and their coupling were interpolated onto a much denser mesh.", "By the Boltzmann equation, phonons give a perfect crystal 29.7 μΩ cm at 300 K, as the inverse of its mean conductivity. It is 35.4 in the plane of a and b, and 22.5 along c.", "Carriers, in r²SCAN: a plasma energy of 3.79 eV, 1.44 states per eV per atom at the Fermi level, and a root mean square speed of 0.23 × 10⁶ m/s. The plasma energy is a root mean square over directions. It is 3.44 in the plane of a and b, and 4.40 along c. The density of states is averaged over much less than 0.1 eV, and a mean over that range differs from it.", "Scattering: λ = 0.32, and λ_tr = 0.41 with each collision counted by how much it turns the current. Half of λ_tr comes from phonons under 16.0 meV. The lifetime, by Drude's formula, is 11.5 fs.", "In μΩ cm, the resistivity is 1207 λ_tr over the square of the plasma energy in eV, times 0.96 for how fully 300 K excites the phonons, and times 0.90 for the rest: the current favours the states that scatter least, and the bands change within kT of the Fermi level. With only the temperature and the phonons' excitation changed, as in Ziman's formula, it rises by 0.362% per K at 300 K, and falls to 4.79 μΩ cm at 77 K, where that formula errs high. Half of the resistivity at 77 K comes from phonons under 14.0 meV.", "The mean free path, weighted by the current, is 3.57 nm. A square wire 8 nm wide along c, the best of three directions at right angles, would have 28.7 μΩ cm, if its walls scatter every electron diffusely. Wires in other directions may differ: in our two tests on cubic metals, they gave up to 7% more in NiAl, and about twice as much in ReO₃.", "By Drude's formula, the resistivity is scaled from the plasma energy on the Fermi surface's mesh to the converged one. The mean free path isn't scaled, and its change with the mesh isn't given. With an eighth of the points on the mesh for the Fermi surface, the resistivity comes out 2% lower, and changes by up to 2% along single directions, and the wire's differs by 1%. The full mesh's density of states is within 3% of the converged one. The phonons' own mesh wasn't refined. The phonons were calculated directly at none of the wavevectors that would double the primitive cell, so an instability there could be missed.", "The Fermi level lies on a narrow peak, where the density of states is 31% above its mean over about 0.2 eV either way. The smeared phonons don't feel that peak, and scattering would wash it out, so λ may be too high. Spin fluctuations are left out, and if they are strong here they would add to the resistivity. Spin–orbit coupling is left out, which may matter with Th.", "The remaining notes are on the crystal's structure and ground state.", "DFT often gives a metal weak moments that the real one lacks, so this one's may not be real."]}, "run_times": {"this_property": ["r²SCAN single point, 2 runs (6 atoms): 6 s (150 k-points) and 13 s (1,300 k-points) on 4 vCPUs (AMD EPYC).", "r²SCAN relaxation (6 atoms, 640 k-points, 9 steps): 17 s on 4 vCPUs (AMD EPYC).", "r²SCAN DFPT electron–phonon coupling with its ground state, Boltzmann resistivity and Eliashberg equations (6 atoms, 9×9×9 k-mesh, 3×3×3 q-mesh, 22×22×22 fine k- and q-mesh): 8.0 min on 60 vCPUs (Intel Xeon).", "Together these used 8.0 vCPU-hours."]}}